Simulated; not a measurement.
{"formula": "PbLa2I2", "space_group": "P-3m1", "property": "band gap", "method": {"name": "HSE06, without phonons or spin–orbit coupling, but for the values that name the coupling", "program": "dft", "known_error": "In our tests on ten halides of Tl or Pb, HSE06 without spin–orbit coupling missed the measured gap by 0.3 eV on average, either way."}, "notes": ["The change that spin–orbit coupling makes to the gap is from HSE06 made self-consistent with it.", "In our tests on five halides of Tl or Pb, HSE06's gap with the coupling was 0.4 to 1.0 eV narrower than the measured one.", "The remaining notes are on the crystal's structure and ground state.", "The ground state's two gaps alone don't show whether spin–orbit coupling has inverted the bands."], "caution": "Some of these results are doubtful; see the notes after them.", "values": {"band_gap_eV": 0.45, "gap_type": "indirect", "valence_top_at": "Γ", "conduction_bottom_at": "M", "least_direct_gap_eV": 0.7, "least_direct_gap_at": "M", "band_gap_with_spin_orbit_eV": 0.12, "least_direct_gap_with_spin_orbit_eV": 0.55}, "structure": {"cell": {"a": 4.645, "c": 10.861}, "sites": [["Pb", "1a", 0, 0, 0], ["La", "2d", "1/3", "2/3", 0.1666], ["I", "2d", "1/3", "2/3", 0.6537]], "relaxed_in": "r²SCAN+rVV10", "starting_structure": "a calculated one from the Open Quantum Materials Database"}, "ground_state": {"method": "r²SCAN+rVV10", "program": "dft", "energy_above_hull_meV_per_atom": 0, "band_gap_eV": 0.39, "band_gap_with_spin_orbit_eV": 0.1, "magnetic_order": "none"}, "notes_on_the_results": {"notes": ["In so narrow a gap the coupling may have inverted the bands, which this calculation doesn't check."]}, "run_times": {"this_property": ["HSE06 single point (5 atoms, 72 k-points): 12 s on 16 vCPUs (AMD EPYC).", "HSE06+SOC single point (5 atoms, 72 k-points): 99 s on 16 vCPUs (Intel Xeon).", "HSE06+SOC single point with band energies (5 atoms, 72 k-points, bands at 5 k-points): 1.8 min on 16 vCPUs (AMD EPYC).", "Together these used 59 vCPU-minutes."]}}